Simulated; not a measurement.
{"formula": "HfZr2Se6", "space_group": "P-3m1", "property": "electronic permittivity and Born charges", "method": {"name": "HSE06 perturbation theory, with the ions held, on the structure from r²SCAN+rVV10", "program": "dft", "known_error": "In our tests of HSE06 on 19 crystals without moments, the electronic permittivity was typically 2% from the measured one, and at worst 35% too low."}, "notes": ["The indices and the reflectance, at normal incidence, hold well below the gap and above the vibrations, and the polarisability is by Clausius and Mossotti's relation. A single permittivity is a mean over directions, and the single index and the reflectance follow from the mean electronic permittivity. The principal indices are listed lowest first, and the birefringence is their spread.", "Tensors have x along a and y in the plane of a and b, and a Born tensor is that of the atom at its site's listed position, with a row for each direction of the field. An element's sites are numbered in the structure's order.", "The structure's stability wasn't tested in HSE06.", "The values leave out spin–orbit coupling.", "The remaining notes are on the crystal's structure and ground state.", "With spin–orbit coupling a gap in r²SCAN+rVV10 is usually too narrow, so it needn't be nearer the real one than the gap without."], "caution": "Some of these results are doubtful; see the notes after them.", "structure": {"cell": {"a": 3.776, "c": 18.574}, "sites": [["Hf", "1a", 0, 0, 0], ["Zr", "2c", 0, 0, 0.3333], ["Se", "2d", "1/3", "2/3", 0.0834], ["Se", "2d", "1/3", "2/3", 0.418], ["Se", "2d", "1/3", "2/3", 0.7515]], "relaxed_in": "r²SCAN+rVV10", "starting_structure": "a calculated one, made by putting other elements into a structure from the Materials Project or the Crystallography Open Database and relaxing it with the learned potential PET-OMat"}, "values": {"electronic_permittivity": 9.27, "refractive_index": 3.04, "principal_refractive_indices": [2.428, 3.31, 3.31], "birefringence": 0.882, "reflectance_below_the_gap": 0.256, "electronic_polarisability_Å3_per_formula_unit": 40.2, "electronic_permittivity_tensor": [[11.0, 0, 0], [0, 11.0, 0], [0, 0, 5.9]], "born_charges_e": [{"site": "Hf", "mean": 5.07, "tensor": [[6.65, 0, 0], [0, 6.65, 0], [0, 0, 1.93]]}, {"site": "Zr", "mean": 5.27, "tensor": [[6.98, 0, 0], [0, 6.98, 0], [0, 0, 1.85]]}, {"site": "Se1", "mean": -2.54, "tensor": [[-3.33, 0, 0], [0, -3.33, 0], [0, 0, -0.98]]}, {"site": "Se2", "mean": -2.63, "tensor": [[-3.49, 0, 0], [0, -3.49, 0], [0, 0, -0.92]]}, {"site": "Se3", "mean": -2.63, "tensor": [[-3.49, 0, 0], [0, -3.49, 0], [0, 0, -0.92]]}]}, "ground_state": {"method": "r²SCAN+rVV10", "program": "dft", "energy_above_hull_meV_per_atom": 1, "magnetic_order": "none"}, "notes_on_the_results": {"notes": ["Those differ slightly, which adds to the error of any difference between the runs, and can by itself fail a check.", "The field's first k-mesh was too coarse, so HSE06's response is from a finer one.", "Where the gap without exact exchange is narrow or closed, as it is here, HSE06's electronic permittivity can be far off.", "The remaining notes are on the crystal's structure and ground state.", "The crystal's relaxation moved far from the starting structure.", "At its size, the gap in r²SCAN+rVV10 is typically 20 to 40% too narrow, by our tests, and can be under half the real one."]}, "run_times": {"this_property": ["HSE06 single point (9 atoms, 36 k-points): 16 s on 16 vCPUs (AMD EPYC).", "HSE06 DFPT permittivity and Born charges with their ground state (9 atoms, 36 k-points): 8.4 min on 16 vCPUs (AMD EPYC).", "r²SCAN DFPT permittivity and Born charges with their ground state (9 atoms, 36 k-points): 2.0 min on 4 vCPUs (AMD EPYC).", "r²SCAN DFPT permittivity and Born charges with their ground state (9 atoms, 144 k-points, 576-point k-mesh for the density and further k-points of its own for the field's response): 5.0 min on 4 vCPUs (Intel Xeon Platinum 8488C).", "HSE06 DFPT permittivity and Born charges with their ground state (9 atoms, 162 k-points, further k-points of its own for the field's response): 8.8 min on 32 vCPUs (AMD EPYC).", "Together these used 7.5 vCPU-hours."]}}